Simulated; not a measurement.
{"film": "amorphous InGaZnO₄", "defect": "one added H", "series": "Added H atoms in amorphous InGaZnO₄, from site to site", "method": "Plane-wave PAW DFT in our DFT code, at the one k-point (¼, ¼, ¼) and at the film's own fixed lattice. r²SCAN found the structures, with the middle of a smooth cutoff at 330 eV in the searches and then at 540 eV. HSE06, DD-PBE0 and HISS are single points at those structures, at 510 eV. DD-PBE0 has 1/ε∞ = 0.276 of exact exchange, by the film's calculated ε∞, and HISS is a double range-separated hybrid. An even number of electrons was relaxed without spin, and then tested for a lower magnetic state in r²SCAN, but in the hybrids only at saddles with a narrow gap. \"HSE06, relaxed\" is no single point, but has each structure converged again in HSE06. At each charge DFT relaxed starting structures about the site, and for a full shell that stayed there a learned potential proposed more. The lowest form at the site was taken, which needn't be the lowest in the cell. Where hops were searched, it then settled, step by step, into any lower minimum that it reaches with its electrons kept, either over less than 0.2 eV or, if that minimum is no hop away, by a way no higher than its lowest hop. Values are for the settled form unless they say otherwise. H was searched throughout one sphere, of radius 3.5 Å about an O, so its forms lie at different places. At +1 it's a hydroxyl. At −1 it was searched as H⁻ on metal, and separately as a hydroxyl beside two electrons that metals trap within 4.2 Å of the H, and a level takes the lower of those in each method unless it says otherwise. That second search mostly began by drawing two metals together as the O between them made way. It had no learned potential, hops or settling, so how fast its form arises is unknown, and charge 0 wasn't started from it. A formation energy has the Fermi level at the conduction edge, counts O from ½O₂ and H from ½H₂ at rest, and has Kumagai and Oba's correction for a charge's images. A level (q/q′) is the Fermi level at which those charges tie. Levels are counted from the same method's conduction edge in the perfect cell, with its atoms at rest, so a negative one is in the gap and a positive one in the band. That edge is at Γ, from a 2×2×2 mesh. Electrons that spread over more than a quarter of the atoms are the band's, and give no value. Atoms' shares and charges, lengths and harmonic wavenumbers are r²SCAN's. A free energy adds the ideal gas and three modes for each atom that comes or goes, and no other change in the film's vibrations or edges. To see whether the glass itself had relaxed, each full shell's form was undone, with any missing O put back in the best of up to 25 holes. A form one hop away wasn't, and may include such a gain. It's the end of one of the lowest few hops, and others may end lower. In, Ga and Zn count as bonded to O within 2.65, 2.35 and 2.5 Å, and to H within 2.45, 2.2 and 2.25. A bond to O is broken or made if it passes that by 0.15 Å on both sides. Coordinates are in Å from the O, the vacant site, the H or the middle of two H.", "film's_making": "The film is modelled by 8 cubic, periodic and stoichiometric cells of 168 atoms, with no surface and no hydrogen of their own. A learned potential cooled each from a melt, at 10 K/ps from 1,900 to 700 K, at no pressure. r²SCAN relaxed the cells to zero pressure, though a cube keeps a shear stress of about 1 GPa, and aged them: it put a vacancy (neutral, and +2) or a proton at each O, or a hydride beside each metal atom, relaxed, undid that and relaxed again, and kept any form that was over 0.04 eV lower with no O–O or metal–metal bond. A wider search can still find lower ones. A sputtered or ALD film isn't made so, and its structure may differ.", "known_errors": "At 34 sites r²SCAN's search was repeated with twice the effort and another seed. Of their 60 forms, 49 kept their energy within 0.05 eV. Seven came out lower, by up to 0.4 eV (about 30% of r²SCAN's gap), and four higher, by up to 0.75. Forms in five compositions were relaxed again in cells eight times as large, in r²SCAN at the lower cutoff and with no new search. Some bare vacancies then gave their electrons to the band, and fell by 0.4 to 1.5 eV (30% of r²SCAN's gap or more), so the small cell can hold forms that a film wouldn't. They were all three neutral ones whose filled level lay within 0.3 eV of the conduction edge, three of 13 from there to 0.7, and seven of nine at +1 within 0.6, but none of 13 deeper forms. With electrons kept at the defect, 39 levels moved by 0.05 eV (root mean square; 4% of that gap), and 81 formation energies by 0.06, but 20 others, in which more than five atoms move over 0.5 Å, by 0.18 (15%). At the same structures, 16 r²SCAN levels differed in VASP by 0.04 eV, and 40 formation energies by 0.07 (root mean squares; 3 and 5% of the gap). From each method's conduction edge, 29 levels lay on average 0.57 eV higher in r²SCAN than in the RPA with G₀W₀'s edge, and 0.40 higher in HSE06 (19 and 14% of G₀W₀'s gap). DD-PBE0's and HISS's differed from the RPA's by 2 and 5% of it (root mean squares), though their gaps are 17% wider. Those tests were made before the hydroxyl was searched at −1. With about twice the starts its energy stayed within 0.05 eV at 17 of 24 sites, fell at six, by up to 0.3 eV (about 25% of r²SCAN's gap), and rose at one, by 0.4. A site then also starts from the whole cell's other minima, which lowered about one in eight, by a median of 0.3 eV and up to 1.2. Others may be missed by as much. In cells eight times as large, 20 forms with two electrons trapped beside one H were relaxed again too. Five of the nine whose filled level lay over r²SCAN's conduction edge or within 0.3 eV of it gave them to the band, but none of 11 deeper ones. With their electrons kept, their levels moved by 0.05 eV (root mean square; 3% of r²SCAN's gap). With the hydroxyl, 13 r²SCAN levels differed in VASP by 0.02 eV (2% of the gap), and 11 lay on average 0.57 eV over the RPA's, HSE06's 0.36 over, DD-PBE0's 0.04 under and HISS's 0.06 over (19, 12, 1 and 2% of G₀W₀'s gap). The correction for images puts its whole charge at the H, which by a model of two point charges lowers its level by about 0.02 eV.", "lab_check": "We found no measured thermodynamic level or formation energy of this defect in an amorphous film, so those and their trends with composition are unchecked. r²SCAN and HSE06 make H a shallow donor in crystalline ZnO, In₂O₃ and β-Ga₂O₃, as H or muonium is observed to be, while DD-PBE0 and HISS put its (+1/−1) level 0.3 eV under β-Ga₂O₃'s conduction edge. In dense amorphous InGaZnO₄ each method makes the lowest H⁺ stabler than the lowest H⁻ up to the conduction edge, in all eight cells, and in HSE06 no neutral atom was stable at any of 58 sites, as measured carriers and muons imply. A hydroxyl beside two trapped electrons, which was searched after that check, is stabler than the cell's lowest H⁺ at the edge in one of them in DD-PBE0 and HISS, and in none in r²SCAN or HSE06. With no bar set, H⁻'s filled level there (at the 50 or so sites where it stood out from the valence band) was on average 27% shallower in HSE06 than a measured state that grows with H but may be OH's, and 3 to 6% deeper in HISS and DD-PBE0. Five of hydrogen's harmonic wavenumbers in crystalline ZnO and In₂O₃ were 5.3% from measured ones in r²SCAN (root mean square, with the stretches' anharmonicity taken out), which just misses our bar of 5%. HSE06's gap of amorphous InGaZnO₄ is 21% under measured ones, and DD-PBE0's and HISS's are 8 to 9% over.", "cell": {"atoms": "In24 Ga24 Zn24 O96", "side_Å": 12.93, "film's_density_g/cm³": 5.84}, "site": "cell 1, site 81, an O that was chosen at random, apart from its cell's others", "cell's_gap_eV": {"r²SCAN": 1.29, "HSE06": 2.4, "DD-PBE0": 3.35, "HISS": 3.29, "HSE06, relaxed": 2.44}, "calculated_static_permittivity_in_the_correction": 13.1, "charges": [{"charge": "+1", "starting_structures": "58, of which 9 went to another place or bonding", "hydrogen_is": "a hydroxyl", "hydrogen": [{"nearest_O_Å": 0.999, "next_O_Å": 1.66, "between_those_O_Å": 2.66, "nearest_O's_metals": "Zn at 1.99 Å (4 O), In at 2.10 Å (4 O)", "Bader_charge_e": 0.61}], "from_the_chosen_site_Å": 3.53, "film's_change": {"furthest_move": "Zn by 1.30 Å", "move_over_0.5_Å": "2 Zn, 1 Ga, 1 O and 2 In", "bonds_broken": "2 In–O, 1 Ga–O and 4 Zn–O", "bonds_made": "1 In–O, 1 Ga–O and 3 Zn–O"}, "atoms_within_3.5_Å_xyz": "H 0.00 0.00 0.00; O -0.77 -0.29 -0.57; O 1.35 0.40 0.88; Zn 1.68 -1.45 0.67; Zn -1.00 1.45 -1.51; O -1.26 1.12 1.90; In -1.67 -1.94 0.37; Ga 0.42 0.55 2.56; O 0.21 -2.83 0.63; O 2.03 -1.79 -1.30; O -0.58 0.39 -3.19; In 1.25 -0.71 -3.01; O 0.19 2.96 -1.73; O 1.05 -1.18 3.10", "H's_wavenumbers_cm⁻¹": [3027, 1266, 839], "formation_energy_eV": {"r²SCAN": -0.72, "HSE06": -0.52, "DD-PBE0": -0.12, "HISS": -0.09, "HSE06, relaxed": -0.5}, "of_which_the_images'_correction_in_r²SCAN_eV": 0.1, "a_lower_form_one_hop_away": {"hop": "the proton moves to another O", "barrier_in_r²SCAN_eV": 0.77, "formation_energy_eV": {"r²SCAN": -1.09, "HSE06": -0.96, "DD-PBE0": -0.57, "HISS": -0.68, "HSE06, relaxed": -0.93}}}, {"charge": "0", "searched_without": "any start from the hydroxyl beside trapped electrons, which with one electron may be a form too, and the lowest", "starting_structures": "2, of which 2 gave electrons to the conduction band", "no_form": "r²SCAN found none here, and the hybrids weren't tried."}, {"charge": "−1", "searched_as": "H⁻ on metal", "starting_structures": "45, of which 4 went to another place or bonding and 15 gave electrons to the conduction band", "hydrogen_is": "H on metal", "hydrogen": [{"nearest_O_Å": 2.484, "its_metals": "Zn at 1.59 Å (3 O), Zn at 1.75 Å (4 O)", "Bader_charge_e": -0.41}], "from_the_chosen_site_Å": 4.34, "film's_change": {"furthest_move": "O by 0.44 Å"}, "atoms_within_3.5_Å_xyz": "H 0.00 0.00 0.00; Zn -0.85 0.67 -1.16; Zn 0.52 -1.64 0.27; O 1.70 -0.91 1.57; O -1.19 -0.04 2.35; O 0.24 2.26 -1.53; O -1.02 -2.47 -0.61; O -0.54 -0.71 -2.69; Zn 2.01 1.43 -1.76; O 2.35 2.02 0.11; Ga 0.49 -0.59 3.02; O -2.57 1.55 -1.00; Zn 0.64 3.14 0.20; O 1.90 -2.62 -0.85; Zn -1.46 1.89 2.47; O 2.83 -0.31 -1.99; In 1.44 -1.63 -2.71", "H's_wavenumbers_cm⁻¹": [1818, 879, 420], "highest_filled_Kohn–Sham_level_with_over_8%_on_H,_where_near_or_over_the_valence_edge_eV": {"r²SCAN": -0.62, "HSE06": -1.59, "DD-PBE0": -2.51, "HISS": -2.36, "HSE06, relaxed": -1.66}, "formation_energy_eV": {"r²SCAN": 1.1, "HSE06": 1.02, "DD-PBE0": 0.62, "HISS": 0.69, "HSE06, relaxed": 0.98}, "of_which_the_images'_correction_in_r²SCAN_eV": 0.12, "to_add_for_a_free_energy_eV": {"for its H, against 0.05 bar of H₂": {"100 °C": 0.3, "250 °C": 0.42}}}, {"charge": "−1", "searched_as": "a hydroxyl beside two trapped electrons", "starting_structures": "95, of which 51 gave electrons to the conduction band, 6 went to another place or bonding and 1 trapped their charge elsewhere in the film", "hydrogen_is": "a hydroxyl", "hydrogen": [{"nearest_O_Å": 0.979, "next_O_Å": 2.07, "between_those_O_Å": 3.02, "nearest_O's_metals": "Ga at 1.92 Å (5 O), Ga at 2.06 Å (5 O)", "Bader_charge_e": 0.6}], "trapped_electrons": {"of_the_highest_filled_level": "In with 4 O has 24% (and gains 0.68 e)"}, "from_the_chosen_site_Å": 3.01, "film's_change": {"furthest_move": "In by 1.42 Å", "move_over_0.5_Å": "1 In, 6 O, 1 Ga and 2 Zn", "bonds_broken": "5 In–O, 2 Ga–O and 1 Zn–O", "bonds_made": "3 In–O, 3 Ga–O and 2 Zn–O"}, "atoms_within_3.5_Å_xyz": "H 0.00 0.00 0.00; O -0.63 0.54 0.53; O 1.54 -0.60 -1.25; Ga -0.94 2.24 -0.31; Ga -1.69 -0.58 1.89; O 1.27 -1.32 1.94; O 0.28 2.05 -1.88; Zn 2.41 -1.53 0.23; In -0.37 0.19 -2.84; Zn 2.12 1.23 -1.67; Ga 1.25 0.63 2.62; O 2.50 1.16 1.29; O -2.67 -1.41 0.50; O -2.24 -0.52 -2.12; O -0.52 0.25 3.13; O 0.31 3.41 0.46; O -0.25 -2.96 -1.79", "H's_wavenumbers_cm⁻¹": [3469, 1088, 658], "trapped_electrons'_Kohn–Sham_level_eV": {"r²SCAN": 0.34, "HSE06": 0.07, "DD-PBE0": -0.63, "HISS": -0.09, "HSE06, relaxed": -0.24}, "formation_energy_eV": {"r²SCAN": 0.82, "HSE06": 0.83, "DD-PBE0": 0.55, "HISS": 1.01, "HSE06, relaxed": 0.75}, "of_which_the_images'_correction_in_r²SCAN_eV": 0.08, "relaxed_at_+1,_in_r²SCAN_at_the_lower_cutoff": {"over_the_form_given_at_+1_eV": 0.7, "film's_furthest_atom_from_its_first_place_Å": 1.62}}], "level_(+1/−1)_from_the_conduction_edge_eV": {"r²SCAN": 0.77, "HSE06": 0.68, "DD-PBE0": 0.34, "HISS": 0.39, "HSE06, relaxed": 0.62}, "that_level_with_each_form_at_−1_eV": {"searched as H⁻ on metal": {"r²SCAN": 0.91, "HSE06": 0.77, "DD-PBE0": 0.37, "HISS": 0.39, "HSE06, relaxed": 0.74}, "searched as a hydroxyl beside two trapped electrons": {"r²SCAN": 0.77, "HSE06": 0.68, "DD-PBE0": 0.34, "HISS": 0.55, "HSE06, relaxed": 0.62}}, "that_level_with_the_lower_forms_one_hop_away_eV": {"r²SCAN": 0.96, "HSE06": 0.89, "DD-PBE0": 0.56, "HISS": 0.68, "HSE06, relaxed": 0.84}, "stable_charge_at_the_conduction_edge,_before_any_hop": {"r²SCAN": "+1", "HSE06": "+1", "DD-PBE0": "+1", "HISS": "+1", "HSE06, relaxed": "+1"}, "those_methods_agree_on_it": true, "notes": ["At charge +1, it settled outside the places or the bonding that were searched, and the values are for where it went.", "At charge +1, the film doesn't go back once the defect is undone, but in r²SCAN stays 0.18 eV over where it began.", "In the first form at −1, it settled outside the places or the bonding that were searched, and the values are for where it went.", "In the second form at −1, in r²SCAN, HSE06, HISS and relaxed HSE06, the highest filled level lies over the conduction edge or within 0.3 eV of it, so in a larger cell the band may take its electrons.", "In the second form at −1, the film doesn't go back once the defect is undone, but in r²SCAN stays 0.64 eV over where it began."], "note_on_the_runs": "A run of rough relaxations has up to four, with the time of all and the steps of the longest.", "run_times": ["rough r²SCAN relaxations of a search, in our DFT code, 49 runs (168 to 169 atoms): 51 to 1,966 s each on 4 vCPUs (AMD EPYC, Intel Xeon).", "relaxations with a learned potential, and not DFT, 2 runs (169 atoms): 5 to 6 s each on one shared H100.", "rough r²SCAN relaxations of a search, in our DFT code, 12 runs (168 to 169 atoms): 39 to 451 s each on 8 vCPUs (AMD EPYC).", "r²SCAN relaxation and single point, in our DFT code, 6 runs (168 to 169 atoms): 214 to 711 s each on 8 vCPUs (AMD EPYC, Intel Xeon).", "single points in HSE06, DD-PBE0, HISS, with the search for lower states, in our DFT code, 2 runs (169 atoms): 44 to 57 s each on one H100.", "HSE06 relaxation and single point, in our DFT code, 2 runs (169 atoms): 32 to 41 s each on one H100.", "r²SCAN force constants by finite differences, in our DFT code, 3 runs (169 atoms): 264 to 1,004 s each on 8 vCPUs (AMD EPYC, AMD EPYC 9755, Intel Xeon).", "single points in HSE06, DD-PBE0, HISS, with the search for lower states, in our DFT code, 2 runs (168 to 169 atoms): 52 to 60 s each on one H200.", "HSE06 relaxation and single point, in our DFT code, 2 runs (168 to 169 atoms): 20 to 24 s each on one H200.", "the molecule H₂ in each method, in our DFT code (2 atoms): 114 s on 8 vCPUs (AMD EPYC).", "single points in r²SCAN, HSE06, DD-PBE0, HISS, with the search for lower states, in our DFT code (168 atoms): 117 s on one H200.", "single points in HSE06, with the search for lower states, in our DFT code (168 atoms): 53 s on one H200."]}